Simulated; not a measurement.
{"material": "amorphous SiO₂/largely crystalline HfO₂ with an oxide layer of 75% Sr and 25% Sc", "family": "dipole layers between amorphous silica and largely crystalline hafnia", "design": {"dopant": "Sc", "codopant": "Sr", "share": 75}, "added_cations_1e14_per_cm2": {"Sc": 1.81, "Sr": 5.44}, "method": "Learned potentials made this structure. NEP89 quenched the two films, and PET-MAD relaxed them, and then, with every mass set to 25 u, melted the middle of the stack at 5000 K, held it at 3200 K for 4.5 ps, cooled it to 1400 K in 9 ps and then to 100 K, and relaxed it. r²SCAN at 500 eV (PAW, Γ point, dipole correction) then relaxed it for up to 12 steps, towards 0.12 eV/Å. Atoms tagged 0 stayed where the potentials put them, and those tagged 2 moved as one body. The undoped stacks' and crystalline oxides' values were calculated beforehand in the DFT code, with the same PAW files. A threshold shift is the vacuum step of a blank, which is the same stack with a layer of HfO₂, less this stack's.", "check_against_measurements": "This method missed its check: for six elements, differences between mean shifts were 0.32 V off, where 0.25 was allowed and predicting no change gives 0.44. That supports a large change's direction, and not its size. The other quantities are unchecked. Measured with Sc alone, in other stacks: −0.05 V for a whole film of its oxide, with fixed charge taken out (Adachi et al., ECS Transactions 11(4), 157, 2007). Measured with Sr alone, in other stacks: the most negative of five caps of unknown dose (Kirsch et al., Applied Physics Letters, 2008), whose shifts were 0.25 to 0.6 V in size (Sivasubramani et al., VLSI Symposium 2007).", "limits": "There is no silicon channel, gate metal or fixed charge, and the layer was put at the interface by hand. The potentials have no explicit long-range electrostatics. PET-MAD's energies favour large dipoles more than r²SCAN's do, so it probably exaggerates differences between layers. The slab's free faces can set its gap. The melt's height is fixed by an assumed volume for each oxide, which the added thickness mostly repeats.", "note": "This is one small glass. Its step scatters from glass to glass by 0.6 to 1.2 V, depending on the layer, so only the mean of many is a prediction. A state's shares are as the DFT code divides it among the atoms, and another division would give other shares.", "zero_of_the_shifts": "The blank only adds HfO₂ to HfO₂, which should shift nothing, yet its vacuum step lies 0.26 ± 0.05 V from that of the stack with no layer, for an unknown cause. So the zero of these shifts is unsure by about that much, and those from the blank were mostly more negative than the measured ones.", "threshold_shift_of_all_cells_V": {"mean": -0.955, "standard_error": 0.077, "cells": 127, "mean_from_the_stack_with_no_layer": -0.691}, "r2SCAN": {"vacuum_step_hafnia_less_silica_eV": -0.483, "slab_gap_eV": 4.32, "highest_filled_state_shares": {"O": 0.95, "Si": 0.0, "Hf": 0.05, "Sc": 0.0, "Sr": 0.0}, "lowest_empty_state_shares": {"O": 0.67, "Si": 0.17, "Hf": 0.05, "Sc": 0.02, "Sr": 0.1}, "threshold_shift_V": -0.572, "largest_force_left_eV_per_angstrom": 0.063, "dopants": {"Sc": {"effective_coordination_number": 4.27, "oxygen_bond_angstrom": 2.031, "share_of_its_oxygens_on_Si": 0.33, "share_of_its_oxygens_on_Hf": 0.67}, "Sr": {"effective_coordination_number": 5.43, "oxygen_bond_angstrom": 2.549, "share_of_its_oxygens_on_Si": 0.52, "share_of_its_oxygens_on_Hf": 0.62}}, "Si_O_Si_bridges": 44, "oxygens_on_one_Si": 9, "O_O_bonds": 0}, "structure_from_the_learned_potentials": {"cell_angstrom": [10.5, 10.5, 29.0], "elements": "O Si O O O Si Si Si Si O O Si O O Si O O Si O O O Si O O O O O Si Si Si O O O O O Si O Si O Si O O O Si Si O O O Si Si O O Si O Si O O O O O O Si O O Si O O O O O O Si Hf O O Hf O Hf O Hf O O Hf O Hf O O O O O Hf Hf Hf O O Hf O O O Hf O Hf O Hf O O O O Hf Hf Hf Hf O Hf O O O Hf O O O O O Hf O Hf O O O O Hf O O O O Hf O O O O O Hf O O Sc O Sc Sr O O O Sr O O O Sr Sr O O Sr Sr", "tags": "00010110100001111010110111100011010001011100000110011110100001100101011122221121112222111111222122112222111122111222211221212211111221112122221111111111111111111", "positions_angstrom": [[9.705, 2.914, 5.311], [5.353, 4.503, 6.722], [2.316, 9.972, 5.836], [5.762, 3.944, 10.692], [0.91, 6.389, 7.652], [9.811, 7.292, 13.741], [5.337, 0.214, 12.102], [0.956, 6.766, 6.052], [1.759, 7.101, 11.736], [6.154, 0.969, 7.917], [7.594, 1.298, 5.749], [10.492, 2.656, 8.461], [0.578, 3.699, 7.366], [8.045, 8.283, 10.603], [4.664, 2.708, 10.849], [1.513, 7.127, 10.127], [1.992, 9.996, 10.168], [9.18, 1.547, 6.088], [5.516, 10.347, 10.221], [6.654, 5.392, 6.342], [0.675, 4.33, 11.466], [2.324, 9.901, 11.731], [1.204, 1.643, 8.839], [1.039, 10.373, 12.591], [8.566, 4.163, 11.944], [5.604, 1.849, 11.845], [9.291, 5.966, 10.13], [7.882, 5.614, 7.348], [3.874, 9.891, 6.372], [2.011, 6.292, 8.837], [8.769, 8.438, 13.184], [6.602, 6.23, 10.088], [5.508, 2.968, 6.205], [2.678, 5.743, 12.015], [10.183, 0.298, 5.738], [0.75, 9.684, 6.301], [4.953, 0.424, 5.67], [8.039, 6.966, 9.692], [9.308, 1.839, 7.686], [2.234, 4.487, 11.042], [9.892, 0.112, 10.032], [2.318, 4.802, 9.459], [0.666, 5.363, 5.229], [6.073, 1.426, 6.352], [3.725, 6.947, 6.535], [9.153, 5.271, 6.503], [5.13, 4.514, 8.343], [0.377, 6.979, 12.529], [9.65, 4.511, 10.831], [10.303, 4.247, 6.044], [4.221, 5.457, 6.077], [9.705, 3.309, 9.714], [0.772, 0.089, 9.288], [10.481, 0.329, 15.003], [6.279, 4.797, 9.423], [3.804, 10.355, 7.936], [9.854, 1.943, 13.117], [2.442, 7.147, 5.599], [4.506, 8.368, 6.297], [0.769, 9.697, 7.934], [0.193, 8.203, 5.835], [7.478, 8.545, 12.159], [7.006, 10.139, 12.187], [7.91, 7.113, 7.998], [4.909, 0.551, 8.886], [2.623, 8.361, 12.171], [7.689, 4.542, 8.569], [4.32, 1.99, 9.459], [3.37, 6.848, 8.131], [3.683, 0.194, 11.951], [6.329, 7.593, 12.643], [0.608, 1.052, 13.63], [0.983, 6.599, 23.332], [0.974, 2.597, 21.764], [0.982, 5.122, 21.948], [4.48, 1.345, 23.345], [1.138, 3.539, 17.762], [0.339, 1.991, 16.634], [2.732, 5.449, 23.764], [2.799, 4.89, 18.052], [6.22, 4.024, 20.175], [2.025, 1.726, 14.068], [6.23, 4.009, 22.238], [6.232, 0.197, 23.771], [0.979, 1.342, 23.344], [7.978, 10.376, 21.95], [2.77, 3.646, 19.984], [9.793, 8.979, 20.122], [4.827, 8.668, 17.907], [0.126, 7.883, 15.01], [5.908, 3.779, 16.101], [4.78, 2.684, 19.549], [7.981, 6.598, 23.335], [4.477, 7.846, 21.757], [0.98, 10.377, 21.943], [7.735, 5.046, 19.274], [2.729, 2.639, 23.719], [7.976, 2.599, 21.759], [0.124, 3.539, 15.331], [1.232, 9.421, 15.942], [6.233, 7.888, 23.712], [7.98, 1.347, 23.343], [4.482, 10.374, 21.956], [2.73, 4.007, 22.243], [9.576, 4.01, 20.018], [4.393, 2.703, 15.159], [4.472, 3.597, 17.772], [0.929, 8.485, 17.636], [6.23, 9.26, 22.24], [9.73, 9.263, 22.229], [5.61, 10.454, 18.315], [3.859, 0.773, 15.167], [7.358, 3.241, 14.701], [4.481, 6.593, 23.34], [2.724, 7.891, 23.71], [9.723, 2.643, 23.721], [7.976, 7.848, 21.75], [1.0, 7.864, 19.527], [4.125, 6.246, 18.431], [9.732, 5.454, 23.762], [4.48, 5.122, 21.949], [9.112, 5.88, 14.165], [9.731, 7.894, 23.7], [4.667, 7.686, 19.619], [4.477, 2.595, 21.759], [2.729, 9.26, 22.235], [1.341, 5.996, 19.018], [8.876, 1.564, 16.784], [9.0, 6.672, 18.766], [6.132, 9.193, 20.136], [7.985, 8.234, 19.548], [9.732, 0.199, 23.76], [6.231, 5.447, 23.763], [7.743, 9.754, 18.203], [2.778, 8.59, 20.047], [0.758, 3.028, 19.668], [2.726, 0.197, 23.763], [6.564, 6.696, 19.612], [7.98, 5.126, 21.947], [0.983, 7.848, 21.746], [6.228, 2.64, 23.714], [9.729, 4.011, 22.244], [6.601, 1.693, 18.932], [0.012, 1.439, 18.828], [9.164, 3.704, 13.969], [5.437, 0.516, 16.408], [8.482, 1.074, 18.61], [2.571, 4.063, 14.403], [1.969, 0.771, 16.592], [2.393, 5.598, 16.256], [5.244, 0.181, 13.784], [8.049, 1.226, 10.487], [3.28, 3.326, 11.486], [3.019, 9.274, 15.203], [4.116, 0.888, 19.178], [10.396, 5.937, 16.716], [6.543, 5.333, 12.988], [7.338, 4.469, 17.481], [5.366, 5.344, 15.153], [4.255, 7.304, 16.042], [7.561, 0.645, 14.848]]}, "structure_after_r2SCAN": {"cell_angstrom": [10.5, 10.5, 29.0], "elements": "O Si O O O Si Si Si Si O O Si O O Si O O Si O O O Si O O O O O Si Si Si O O O O O Si O Si O Si O O O Si Si O O O Si Si O O Si O Si O O O O O O Si O O Si O O O O O O Si Hf O O Hf O Hf O Hf O O Hf O Hf O O O O O Hf Hf Hf O O Hf O O O Hf O Hf O Hf O O O O Hf Hf Hf Hf O Hf O O O Hf O O O O O Hf O Hf O O O O Hf O O O O Hf O O O O O Hf O O Sc O Sc Sr O O O Sr O O O Sr Sr O O Sr Sr", "tags": "00010110100001111010110111100011010001011100000110011110100001100101011122221121112222111111222122112222111122111222211221212211111221112122221111111111111111111", "positions_angstrom": [[9.705, 2.914, 5.311], [5.353, 4.503, 6.722], [2.316, 9.972, 5.836], [5.75, 3.975, 10.69], [0.91, 6.389, 7.652], [9.836, 7.371, 13.659], [5.36, 0.221, 12.019], [0.956, 6.766, 6.052], [1.809, 7.164, 11.699], [6.154, 0.969, 7.917], [7.594, 1.298, 5.749], [10.492, 2.656, 8.461], [0.578, 3.699, 7.366], [8.083, 8.302, 10.564], [4.676, 2.718, 10.835], [1.537, 7.161, 10.101], [1.998, 10.023, 10.158], [9.18, 1.547, 6.088], [5.379, 10.288, 10.246], [6.654, 5.392, 6.342], [0.69, 4.381, 11.496], [2.358, 9.959, 11.714], [1.204, 1.643, 8.839], [1.051, 10.386, 12.569], [8.581, 4.148, 11.874], [5.646, 1.859, 11.793], [9.323, 6.004, 10.113], [7.882, 5.614, 7.348], [3.874, 9.891, 6.372], [2.011, 6.292, 8.837], [8.804, 8.53, 13.125], [6.63, 6.231, 10.09], [5.508, 2.968, 6.205], [2.714, 5.791, 11.98], [10.183, 0.298, 5.738], [0.75, 9.684, 6.301], [4.953, 0.424, 5.67], [8.055, 6.988, 9.674], [9.308, 1.839, 7.686], [2.248, 4.517, 11.041], [9.886, 0.188, 10.04], [2.299, 4.804, 9.454], [0.666, 5.363, 5.229], [6.073, 1.426, 6.352], [3.725, 6.947, 6.535], [9.153, 5.271, 6.503], [5.13, 4.514, 8.343], [0.414, 7.062, 12.461], [9.689, 4.569, 10.808], [10.303, 4.247, 6.044], [4.221, 5.457, 6.077], [9.767, 3.364, 9.708], [0.758, 0.1, 9.288], [10.512, 0.375, 14.949], [6.284, 4.802, 9.418], [3.804, 10.355, 7.936], [9.816, 1.935, 13.037], [2.442, 7.147, 5.599], [4.506, 8.368, 6.297], [0.769, 9.697, 7.934], [0.193, 8.203, 5.835], [7.514, 8.625, 12.094], [7.065, 10.21, 12.081], [7.91, 7.113, 7.998], [4.909, 0.551, 8.886], [2.696, 8.412, 12.118], [7.689, 4.542, 8.569], [4.33, 2.001, 9.447], [3.37, 6.848, 8.131], [3.66, 0.324, 11.999], [6.357, 7.689, 12.597], [0.605, 1.09, 13.566], [1.157, 6.688, 23.133], [1.149, 2.685, 21.565], [1.157, 5.211, 21.749], [4.655, 1.434, 23.146], [1.357, 3.594, 17.563], [0.483, 2.06, 16.491], [2.906, 5.537, 23.565], [2.963, 4.994, 17.886], [6.378, 4.114, 19.975], [1.967, 1.844, 13.994], [6.404, 4.097, 22.039], [6.407, 0.285, 23.572], [1.153, 1.43, 23.145], [8.153, 10.464, 21.751], [2.946, 3.749, 19.801], [9.964, 9.074, 19.917], [5.013, 8.751, 17.708], [0.156, 7.946, 14.925], [5.981, 3.816, 15.953], [4.926, 2.768, 19.379], [8.155, 6.686, 23.136], [4.652, 7.934, 21.558], [1.155, 10.466, 21.744], [7.875, 5.136, 19.071], [2.904, 2.727, 23.52], [8.15, 2.687, 21.56], [0.181, 3.652, 15.224], [1.342, 9.466, 15.796], [6.407, 7.976, 23.513], [8.154, 1.435, 23.144], [4.656, 10.462, 21.757], [2.905, 4.095, 22.044], [9.728, 4.098, 19.794], [4.459, 2.742, 14.964], [4.591, 3.66, 17.584], [1.115, 8.508, 17.467], [6.405, 9.348, 22.041], [9.904, 9.351, 22.03], [5.77, 10.539, 18.176], [3.956, 0.81, 15.054], [7.416, 3.239, 14.572], [4.656, 6.681, 23.14], [2.899, 7.979, 23.511], [9.897, 2.731, 23.522], [8.151, 7.936, 21.551], [1.169, 7.933, 19.364], [4.305, 6.326, 18.258], [9.906, 5.542, 23.563], [4.654, 5.21, 21.75], [9.122, 5.954, 14.031], [9.905, 7.982, 23.501], [4.838, 7.774, 19.426], [4.652, 2.683, 21.56], [2.904, 9.348, 22.036], [1.484, 6.053, 18.855], [9.008, 1.713, 16.671], [9.151, 6.762, 18.558], [6.302, 9.294, 19.935], [8.159, 8.322, 19.347], [9.906, 0.287, 23.561], [6.405, 5.535, 23.564], [7.914, 9.862, 18.002], [2.946, 8.668, 19.847], [0.93, 3.139, 19.475], [2.9, 0.285, 23.564], [6.731, 6.794, 19.432], [8.154, 5.214, 21.748], [1.157, 7.936, 21.547], [6.402, 2.728, 23.515], [9.903, 4.099, 22.044], [6.752, 1.789, 18.759], [0.191, 1.542, 18.644], [9.205, 3.787, 13.927], [5.543, 0.631, 16.27], [8.644, 1.183, 18.488], [2.664, 4.144, 14.294], [2.112, 0.797, 16.436], [2.536, 5.712, 16.1], [5.332, 0.126, 13.697], [8.351, 1.534, 10.998], [3.296, 3.356, 11.475], [3.099, 9.311, 15.018], [4.269, 0.97, 19.013], [10.544, 6.008, 16.594], [6.581, 5.415, 12.879], [7.439, 4.56, 17.286], [5.437, 5.37, 14.997], [4.404, 7.395, 15.848], [7.658, 0.636, 14.826]]}, "run_times": ["melt and quench of 2 cells with the learned potential PET-MAD, 64 runs (161 atoms): 1,983 to 5,101 s each on 4 vCPUs (AMD EPYC, Intel Xeon).", "r²SCAN relaxation, 127 runs (161 atoms): 94 to 748 s each on 16 vCPUs (AMD EPYC, Intel Xeon).", "HSE06 single point, 4 runs (161 atoms): 388 to 964 s each on 16 vCPUs (AMD EPYC, Intel Xeon)."]}